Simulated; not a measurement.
{"fragment": "CH", "formula": "CH", "covered_by": "Zn*, 16 in the cell, or 15.9 a nm²", "face": "Rh(111)", "about": "Part of a network of reactions for the thermal atomic layer deposition of Rh on itself. The slab was cut from the crystal at rev-vdW-DF2's lattice (a = 3.811 Å), and is 6.6 Å thick, with its lowest 50% of atoms held. In rev-vdW-DF2's tests of this slab with Cl, CO and an adatom, a finer k-mesh than the energies' moved an energy of adsorption by up to 0.01 eV (0.6%), a wider cell (where the site was the same) by 0.04 eV (2.1%), and more held layers by 0.06 eV (3.0%), where the percentages are of those energies' mean size. The clean slab has no moment in rev-vdW-DF2, but r²SCAN+rVV10 has a magnetic state that is 3 meV an atom lower, which isn't used.", "method": "Plane-wave PAW DFT in our DFT code. rev-vdW-DF2 made the structures and vibrations, from starts that learned potentials proposed, and r²SCAN+rVV10, optB88-vdW and RPBE are single points on those structures. optB88-vdW is close kin to rev-vdW-DF2, so their agreement shows little. RPBE has no dispersion, so it binds large fragments too weakly, to the slab and to each other. A star marks what is adsorbed. Energies are electronic, with no zero-point energy unless they say so. PET-MAD ran with D3 dispersion. The slab is Rh64, with its lowest 32 atoms held, in a cell of 1.01 nm² by 25 Å, with a dipole correction. Its k-mesh is 2×2 shifted for structures and 3×3 shifted for energies, which are extrapolated from a Gaussian smearing of 0.2 eV. Each energy had a search for lower electronic states. rev-vdW-DF2's also tested for a magnet, and the other methods have spin only where it found one. In a bond or a structure the slab's atoms are marked (s) and the layer's (l), and z is from the slab's highest atom under the layer alone. Atoms count as bonded within 1.22 times the sum of their covalent radii plus 0.1 Å, and hollows of different stacking aren't told apart. Wavenumbers are with the slab held still, so by the reduced mass the stretch of a bond to one of its atoms is too low, by up to about half where that atom is much the lighter. The layer is held still too, so the stretch of a heavy atom's bond to one of its light atoms can be several times too low. The layer serves as the surface. Its atoms stay near their places in the lowest arrangement found in which all touch the slab, and none of the slab's moves by over about 1.8 Å. Each energy is taken against that layer alone. Whatever the equation names is added to the whole layer. Whether such a layer would form, or last at a process's temperature, isn't tested here.", "the_layer_alone_in_rev-vdW-DF2": {"copies_by_their_bonds": {"Zn to 3 Rh": 16}, "contacts_of_bonding_length_between_copies": {"Zn–Zn": 48}}, "known_errors": ["Against 9 binding energies of H, O and small molecules on Ru, Rh and Ir, derived from measurements, the mean absolute error was 0.33 eV (29% of the mean size) in rev-vdW-DF2, 0.49 (43%) in r²SCAN+rVV10, 0.33 (29%) in optB88-vdW and 0.29 (25%) in RPBE. In rev-vdW-DF2, all of them were too strong. RPBE's error is mostly that of NH₃ and two alkanes, which it binds too weakly or not at all. In rev-vdW-DF2, 7 differences between them of over 0.2 eV (0.61 on average) were 25% off, and 100% had the right sign. So rev-vdW-DF2 missed our pass mark (0.2 eV and 25%, with differences under 50% off and 85% right in sign). Trends between faces are barely tested. No measured case had a halogen, a precursor or a large ligand, or was on Mo or a compound.", "That check is of clean faces. Among spectators only two values were checked, water's binding among O on Ru and CO's barrier to burning among O on Rh (with 0.44 of a layer, against the measured 0.5), and the mean absolute error was 0.18 eV (20% of the mean size) in rev-vdW-DF2, 0.33 (37%) in r²SCAN+rVV10, 0.18 (21%) in optB88-vdW and 0.27 (30%) in RPBE. These are too few for a pass.", "A lower arrangement may exist. A fragment that is no step's reactant has seldom had such a start.", "Of 161 random states and tops on covered faces, a search twice as long from another seed found one lower by over 0.1 eV for 29 (18%), by 1.12 eV at most, and only a higher one for 25. It found one for 1 of the 2 that had none.", "In 14 random cases with no spin in the narrower cells, VASP's r²SCAN+rVV10 gave the saddles' heights over their two ends within 0.008 eV of this program's on average (1.0% of their mean size), and 0.04 eV at worst."], "search": "The learned potential PET-MAD relaxed 32 starts, and then 16 changes to the lowest. Another learned potential relaxed the lowest again, with more starts. DFT relaxed 2 of the proposed structures.", "reaction": "CH4(g) → CH* + 1.5 H2(g)", "its_energy_eV": {"covered": {"rev-vdW-DF2": 2.94, "r²SCAN+rVV10": 3.01, "optB88-vdW": 2.91, "RPBE": 3.32, "range": "0.41 eV, 13% of their mean size (0.10 eV without RPBE)", "signs": "agree"}, "clean": {"rev-vdW-DF2": 0.59, "r²SCAN+rVV10": 0.6, "optB88-vdW": 0.66, "RPBE": 1.02}}, "rise_from_the_clean_face_eV": {"rev-vdW-DF2": 2.35, "r²SCAN+rVV10": 2.41, "optB88-vdW": 2.26, "RPBE": 2.3, "range": "0.15 eV, 6% of their mean size (0.15 eV without RPBE)", "signs": "agree"}, "in_rev-vdW-DF2": {"bonded": "C to 3 Zn", "bonded_on_the_clean_face": "C to 3 Rh", "bonds_to_the_slab_Å": {"C1–Zn(l)": [1.99, 1.99, 1.99]}, "own_bonds_Å": {"C1–H2": 1.1}, "bader_charge_e": -0.8, "bader_charges_e": {"C1": -0.85, "H2": 0.05}, "work_function_eV": {"the_layer_alone": 4.66, "with_it": 4.68}, "wavenumbers_cm-1": "383 386 495 631 632 3042", "structure_Å": "C1 0.00 0.00 3.38; H2 0.00 0.00 4.47; Zn(l) -1.41 -0.82 2.23; Zn(l) 0.00 1.63 2.23; Zn(l) 1.41 -0.81 2.23"}, "run_times": ["a search for a fragment's layers with the learned potential PET-MAD (84 atoms): 1,088 s on 16 vCPUs (AMD EPYC).", "anneals by molecular dynamics, and relaxations with a learned potential, and not DFT (80 atoms): 96 s on one shared H100.", "relaxations with a learned potential, and not DFT, 2 runs (80 to 82 atoms): 1 to 4 s each on one shared H100.", "rev-vdW-DF2 relaxation of a slab in our DFT code, 4 runs (80 to 82 atoms): 43 to 176 s each on 16 vCPUs (AMD EPYC, Intel Xeon).", "rev-vdW-DF2 single point on a slab in our DFT code, with a search for lower electronic states, 4 runs (80 to 82 atoms): 45 to 1,047 s each on 16 vCPUs (AMD EPYC, Intel Xeon).", "a search for a fragment's poses with the learned potential PET-MAD (82 atoms): 72 s on 16 vCPUs (AMD EPYC).", "r²SCAN+rVV10 single point on a slab in our DFT code, with a search for lower electronic states, 2 runs (80 to 82 atoms): 224 to 240 s each on 16 vCPUs (AMD EPYC).", "optB88-vdW single point on a slab in our DFT code, with a search for lower electronic states, 2 runs (80 to 82 atoms): 72 to 82 s each on 16 vCPUs (AMD EPYC).", "RPBE single point on a slab in our DFT code, with a search for lower electronic states, 2 runs (80 to 82 atoms): 35 to 184 s each on 16 vCPUs (AMD EPYC, Intel Xeon).", "rev-vdW-DF2 force constants of an adsorbate by finite differences in our DFT code (82 atoms): 291 s on 16 vCPUs (AMD EPYC)."]}